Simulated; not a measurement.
{"formula": "PdC6N4H8Cl2", "space_group": "P-1", "property": "effective masses", "method": {"name": "r²SCAN+rVV10 without spin–orbit coupling or phonons, as the bare bands' conductivity masses, averaged over each edge's carriers at 300 K", "program": "The DFT code and BoltzTraP2 26.3.1"}, "notes": ["A carrier's mass is the harmonic mean over directions.", "The distance to the next band is the least at one k-point, among the states within 0.1 eV of the edge.", "A density-of-states mass gives the effective density of states at 300 K, and can lie under the conductivity mass where a band isn't parabolic.", "Values are capped at 50 mₑ. A heavier mass is only rough, and the interpolation's noise can make it far too light.", "Coordinates of k are in the reciprocal axes of the conventional cell.", "The remaining notes are on the crystal's structure and ground state.", "In a crystal of molecules, the gap in r²SCAN+rVV10 was typically 35 to 45% narrower than by G₀W₀ in our tests."], "caution": "Some of these results are doubtful; see the notes after them.", "structure": {"cell": {"a": 3.798, "b": 7.124, "c": 8.642, "alpha": 93.48, "beta": 101.39, "gamma": 91.6}, "sites": [["Pd", "1a", 0, 0, 0], ["C", "2i", 0.2908, 0.7707, 0.5873], ["C", "2i", 0.388, 0.6131, 0.6692], ["C", "2i", 0.4681, 0.9223, 0.6842], ["N", "2i", 0.3381, 0.1393, 0.1835], ["N", "2i", 0.3916, 0.3273, 0.1948], ["H", "2i", 0.1185, 0.776, 0.4726], ["H", "2i", 0.2694, 0.4031, 0.1048], ["H", "2i", 0.3197, 0.4653, 0.6432], ["H", "2i", 0.4659, 0.0707, 0.6679], ["Cl", "2i", 0.0294, 0.7303, 0.1386]], "relaxed_in": "r²SCAN+rVV10", "starting_structure": "a measured one from the Crystallography Open Database"}, "values": {"electron_mass_mₑ": 8.4, "electron_masses_by_direction_mₑ": {"at 20° from [101]": 4.6, "at 17° from [11−1]": 10, "at 23° from [1−10]": 24}, "electron_density_of_states_mass_mₑ": 7.2, "effective_density_of_conduction_states_at_300_K_per_cm3": 4.8e+20, "conduction_bottom_at": "zone-boundary point k = (0, 0.5, −0.5)", "distance_to_the_next_conduction_band_eV": 1.63, "hole_mass_mₑ": 4.6, "hole_masses_by_direction_mₑ": {"along a": 1.7, "at 2° from b": 16, "normal to the ab plane": "over 50"}, "hole_density_of_states_mass_mₑ": 9.6, "effective_density_of_valence_states_at_300_K_per_cm3": 7.5e+20, "valence_top_at": "zone-boundary point k = (0.5, 0, 0)", "distance_to_the_next_valence_band_eV": 0.19}, "ground_state": {"method": "r²SCAN+rVV10", "program": "dft", "energy_above_hull_meV_per_atom": 268, "magnetic_order": "none"}, "notes_on_the_results": {"notes": ["Holes, whose edge lies at the zone-boundary point k = (0.5, 0, 0): 1.71 mₑ along a, 16.3 at 2° from b and 800 normal to the ab plane, with a harmonic mean of 4.64. Their density-of-states mass, with all bands and valleys, is 9.60 mₑ. At the edge's own wavevector, the next band lies 0.32 eV lower. Among the states within 0.1 eV of the edge, that vertical distance falls to about 0.19 eV.", "HSE06 puts the valence top at zone-boundary point k = (0, 0.5, −0.5), so the holes' masses may differ from these.", "The remaining notes are on the crystal's structure and ground state.", "Its volume ends 6% smaller and its cell's a ends 7% shorter than in the measured structure from which it began. The calculation leaves out thermal and zero-point expansion."], "on_the_method": {"known_error": "We have no test on crystals of molecules or on bands as narrow as its electrons' and holes', whose masses depend strongly on the functional, and whose real carriers often hop as small polarons."}}, "run_times": {"this_property": ["r²SCAN+rVV10 single point with band energies, 4 runs (21 atoms, 48 k-points): from 8 s (bands at 122 k-points) to 12 s (bands at 320 k-points) on 16 vCPUs (AMD EPYC), summing to 43 s.", "BoltzTraP2, band interpolation and Boltzmann transport (21 atoms, 4 bands, 379 irreducible k-points): 4 s on 4 vCPUs (AMD EPYC).", "Together these used 12 vCPU-minutes."]}}